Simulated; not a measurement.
{"what": "Modifying a surface, as before an etch: added Cl, on bare NiSi(010), in the setting Pnma, whose b is the shortest axis", "coverage": "12 Cl atoms in the cell, which is 10.6 per nm², or 3 for each (1×1) cell of the unreconstructed face", "series": "The coverage changes, through 1, 4, 8, 12 and 16 in the cell.", "method": "Plane-wave PAW DFT in our DFT code, with a smooth cutoff centred on 570 eV, a shifted 3×3 mesh, a dipole correction, and Gaussian smearing of 0.2 eV, extrapolated to zero. Slabs and gases were relaxed in r²SCAN+rVV10. RPBE and rev-vdW-DF2 are single points on the r²SCAN+rVV10 structures and lattice, and of those only rev-vdW-DF2 has dispersion. The cell keeps the untreated lattice, so a modified layer can be strained. Energies have no zero-point, thermal or spin–orbit terms, and none is a barrier. Each slab's energy had a search for lower electronic states, spin-polarised ones included. Each gas is the lowest of a few shapes, in each functional's own lowest spin, which needn't be the measured ground state.", "starting_surface": "Ni₄₀Si₄₀, over 112.9 Å². The slab was cut from the bulk crystal, with 5 atomic layers. The lowest 2 are held at the bulk's places. This five-layer slab takes a (1×2) distortion of up to 0.5 Å, which is calculated and not a measured one, and an adsorbate can change it.", "search": "Basin hopping with short anneals, on the learned potentials PET-MAD-XS and PET-MAD-S (1.6), which have no spin, tried 13,817 structures, with the added atoms on the surface, in its bonds and beneath it. From the lowest, 200 more were tried on another learned potential. The lowest structures with other added elements were also tried here, first on a learned potential. The surface's own atoms could move, but none was added or lost. A structure didn't count if a molecule had come off, if two like added atoms had bonded, if one lay among the held atoms, or if it stood over 6 Å above the starting top. DFT calculated 20 of them and relaxed 7, with PET-MAD-S choosing the optimiser's steps. DFT ranked them without spin, apart from the few that had a search for lower states, and then tried 19 of the others again with spin. The lowest in this cell needn't be the real surface's form, nor one that it can reach.", "known_errors": "This surface's values haven't been checked against measurements. On elemental metals, r²SCAN+rVV10 overbound 14 measured adatoms by a mean 12% of their bonds (0.41 eV), and RPBE erred by 5%. Against nine measured enthalpies of reactions among main-group gases, the bare electronic energies were off by a mean 2% (0.16 eV) in r²SCAN+rVV10, 8% in RPBE, 5% in rev-vdW-DF2 and 2% in HSE06. Against four of tungsten's fluorides, which also lack spin–orbit coupling, r²SCAN+rVV10 overbound by a mean 7% (0.9 eV). Removal energies haven't been checked against measurements, and aren't etch rates. They can jump by several eV between coverages, with how well the hole heals. Of about 1,600 whose remaining atoms another calculation also reached, a fifth were over 10% lower with the rest in its lowest known form. RPBE's removal energies can be far below the others'. In one test each on Si, TiN and HfO₂, relaxing the slabs in RPBE at its own volume raised them by 1, 5 and 19% (up to 0.65 eV), which closed under a fifth of that difference. A second search, twice as hard and from another seed, ended over 0.05 eV a cell above or below the first in 3 of 78 plain overlayers, and in 33 of 76 rebuilt layers. Those 33 differed by a median 3% of the mean reaction energy (0.04 eV), and four by over 10%. On the same structures and one k-point, VASP differed from our DFT code by a mean 0.7% in both 173 reaction energies (0.01 eV) and 100 removal energies (0.03 eV). Lower structures can still have been missed. A rebuilt layer's shift of levels depends on the structure that its search ended in, which all the methods share. In 76 such layers a second search moved it by a mean 22% (0.24 eV) in r²SCAN+rVV10, and by up to 2 eV, with a change of sign. It moved 78 plain overlayers' shifts by a mean 4%, and seven of those by 0.05 to 0.5 eV.", "lowest_structure_in_r²SCAN+rVV10": "Back bonds broken in the cell: 13. Added atoms that lie beneath a neighbour: 0. Atoms other than H, N, O, S and halogens that lie over 1.2 Å from the starting places that they best match: 2 Si (up to 6.1 Å; 2 lifted by over 1.5 Å, and at most 2.1). New bonds among the surface's own atoms: 2 Ni–Si.", "reaction_energies_eV (negative is downhill)": [{"reaction": "1/2 Cl₂(g) → Cl(surface)", "mean_from_the_starting_surface": {"r²SCAN+rVV10": -2.07, "RPBE": -1.41, "rev-vdW-DF2": -1.85}, "methods_on_its_sign": "they agree", "mean_from_8_to_12_in_the_cell": {"r²SCAN+rVV10": -1.73, "RPBE": -1.01, "rev-vdW-DF2": -1.54}}, {"reaction": "Cl(g) → Cl(surface)", "mean_from_the_starting_surface": {"r²SCAN+rVV10": -3.38, "RPBE": -2.7, "rev-vdW-DF2": -3.27}, "methods_on_its_sign": "they agree"}, {"reaction": "HCl(g) → Cl(surface) + 1/2 H₂(g)", "mean_from_the_starting_surface": {"r²SCAN+rVV10": -1.11, "RPBE": -0.5, "rev-vdW-DF2": -0.99}, "methods_on_its_sign": "they agree"}], "taking_off_an_atom": {"about": "The energy to take one atom of the surface into the gas, alone or with ligands from within 5 Å. PET-MAD-S ranked up to 12 unlike atoms that have enough within that reach, mostly with only their own and the nearest others, and DFT relaxed what the easiest of those left behind. That had no further search, so each value is an upper bound on its reaction's energy in this cell. A lone atom was taken from a modified site. Bonds and moves are net changes, since a like atom can drop into the hole. Only these products were tried.", "from_this_surface": [{"leaves_as": "Ni(g)", "its_unpaired_electrons_in_r²SCAN+rVV10": 2, "energy_eV": {"r²SCAN+rVV10": 5.59, "RPBE": 4.73, "rev-vdW-DF2": 5.51}, "methods_on_the_sign": "they agree", "bonds_cut": {"Ni–Si": 3, "Ni–Cl": 1}, "net_bonds_gained_by_the_rest": {"Si–Cl": 1, "Ni–Si": -1}, "atoms_tried": 2, "largest_move_of_the_rest_Å": 0.86}, {"leaves_as": "NiCl₂(g)", "its_unpaired_electrons_in_r²SCAN+rVV10": 2, "energy_eV": {"r²SCAN+rVV10": 4.18, "RPBE": 2.41, "rev-vdW-DF2": 4.2}, "methods_on_the_sign": "they agree", "bonds_cut": {"Ni–Si": 3, "Ni–Cl": 1, "Si–Cl": 1}, "net_bonds_gained_by_the_rest": {"Ni–Cl": 1}, "its_ligands": "It had 1 of its 2 ligands, and took 1 from other atoms.", "atoms_tried": 4, "largest_move_of_the_rest_Å": 0.54}, {"leaves_as": "SiCl₄(g)", "its_unpaired_electrons_in_r²SCAN+rVV10": 0, "energy_eV": {"r²SCAN+rVV10": 1.81, "RPBE": -0.67, "rev-vdW-DF2": 1.6}, "methods_on_the_sign": "they disagree, though the two with dispersion agree", "bonds_cut": {"Si–Cl": 3, "Ni–Si": 1}, "its_ligands": "It had 3 of its 4 ligands, and took 1 from other atoms.", "atoms_tried": 4, "largest_move_of_the_rest_Å": 0.78}], "from_the_starting_surface": [{"leaves_as": "Ni(g)", "its_unpaired_electrons_in_r²SCAN+rVV10": 2, "energy_eV": {"r²SCAN+rVV10": 5.79, "RPBE": 5.2, "rev-vdW-DF2": 5.89}, "methods_on_the_sign": "they agree", "bonds_cut": {"Ni–Si": 4}, "atoms_tried": 3, "largest_move_of_the_rest_Å": 0.39, "with_the_rest_in_its_lowest_known_form": {"about": "Another calculation reached a lower structure of the remaining atoms, by taking NiO off the surface with added O (1 in the cell). Getting there from this one may take several hops, which weren't calculated.", "energy_eV": {"r²SCAN+rVV10": 5.63, "RPBE": 5.11, "rev-vdW-DF2": 5.75}}}]}, "the_modified_layer": {"about": "All in r²SCAN+rVV10, as means over each group. For the surface's own atoms, two numbers are the values before and after the modification. Bonds are judged by distance. A back bond joins two of the starting surface's atoms, other than H and terminal groups, and counts as broken once it's 25% longer or another atom has gone into it. ICOHP (more negative for a stronger covalent bond, and not a bond energy) and the bond order ICOBI come from our DFT code's own, still provisional projection, and compare only between bonds of the same elements. Bader's charges are left out where their basins are in doubt. Löwdin's depend on the projection, and show only trends.", "added_atoms": [{"atoms": "6 Cl, bonded to 1 Si", "height_over_those_Å": 1.39, "Bader_charge_e": -0.75, "Löwdin_charge_e": -0.2, "Cl–Si": {"length_Å": 2.073, "ICOHP_eV": -6.89, "ICOBI": 0.84}}, {"atoms": "2 Cl, bonded to 2 Ni", "height_over_those_Å": 1.79, "Bader_charge_e": -0.5, "Löwdin_charge_e": -0.38, "Cl–Ni": {"length_Å": 2.224, "range_Å": [2.16, 2.29], "ICOHP_eV": -2.18, "ICOBI": 0.28}}, {"atoms": "2 Cl, bonded to 2 Si", "height_over_those_Å": 1.13, "Bader_charge_e": -0.76, "Löwdin_charge_e": -0.07, "Cl–Si": {"length_Å": 2.284, "range_Å": [2.24, 2.33], "ICOHP_eV": -4.15, "ICOBI": 0.53}}, {"atoms": "2 Cl, bonded to 1 Ni and 1 Si", "height_over_those_Å": 1.33, "Bader_charge_e": -0.71, "Löwdin_charge_e": -0.15, "Cl–Ni": {"length_Å": 2.437, "ICOHP_eV": -1.31, "ICOBI": 0.17}, "Cl–Si": {"length_Å": 2.121, "ICOHP_eV": -6.12, "ICOBI": 0.73}}], "lowest_and_highest_added_atom_over_the_starting_top_Å": [1.32, 3.56], "mean_distance_to_the_nearest_like_added_atom_Å": {"Cl": 3.19}, "the_surface's_atoms": [{"atoms": "2 Ni, bonded to 1 Cl of the added atoms", "rise_Å": -0.09, "Bader_charge_e": [-0.41, -0.28], "change_of_Löwdin_charge_e": 0.03, "back_bonds_an_atom": {"before": 4.5, "kept": 3.0, "broken": 1.5}, "kept_back_bonds": {"to": "Si", "length_Å": [2.267, 2.201], "ICOHP_eV": [-2.14, -2.63], "ICOBI": [0.343, 0.41]}}, {"atoms": "2 Ni, bonded to 2 Cl of the added atoms", "rise_Å": 0.14, "Bader_charge_e": [-0.41, -0.02], "change_of_Löwdin_charge_e": 0.06, "back_bonds_an_atom": {"before": 4.5, "kept": 3.0, "broken": 1.5}, "kept_back_bonds": {"to": "Si", "length_Å": [2.288, 2.298], "ICOHP_eV": [-2.05, -2.04], "ICOBI": [0.338, 0.367]}}, {"atoms": "6 Si, bonded to 1 Cl of the added atoms", "rise_Å": -0.05, "Bader_charge_e": [0.29, 1.01], "change_of_Löwdin_charge_e": 0.27, "back_bonds_an_atom": {"before": 5.0, "kept": 4.5, "broken": 0.5, "new": {"Si": 0.2}}, "kept_back_bonds": {"to": "Ni, Si", "length_Å": [2.366, 2.308], "ICOHP_eV": [-2.22, -2.31], "ICOBI": [0.362, 0.354]}}, {"atoms": "2 lifted Si, bonded to 3 Cl of the added atoms", "rise_Å": 2.05, "Bader_charge_e": [0.29, 2.0], "change_of_Löwdin_charge_e": 0.85, "back_bonds_an_atom": {"before": 5.0, "kept": 0.0, "broken": 5.0, "new": {"Ni": 1.0}}}], "broken_back_bonds_in_the_cell": 13}, "levels_eV": {"work_function_before_and_after": {"r²SCAN+rVV10": [4.78, 5.38], "RPBE": [4.55, 5.18], "rev-vdW-DF2": [4.87, 5.47]}, "its_change": {"r²SCAN+rVV10": 0.6, "RPBE": 0.63, "rev-vdW-DF2": 0.6}}, "other_structures": {"others_that_r²SCAN+rVV10_relaxed_to_within_0.01_to_0.2_eV_a_cell": 0}, "structure": {"about": "Relaxed in r²SCAN+rVV10, in Cartesian Å, and without its 32 deepest atoms.", "cell": [[10.179, 0.0, 0.0], [0.0, 11.095, 0.0], [0.0, 0.0, 26.0]], "added": ["Cl 8.46 4.79 12.18", "Cl 8.46 10.34 12.18", "Cl 5.31 4.46 11.56", "Cl 5.31 10.00 11.55", "Cl 6.82 1.69 10.73", "Cl 6.82 7.24 10.73", "Cl 1.41 4.36 10.37", "Cl 1.41 9.90 10.37", "Cl 3.57 7.12 10.35", "Cl 3.57 1.57 10.35", "Cl 10.01 1.74 9.94", "Cl 10.01 7.29 9.94"], "others": ["Si 7.10 5.01 10.65", "Si 7.10 10.56 10.65", "Ni 10.12 3.84 8.70", "Ni 10.12 9.39 8.70", "Si 3.99 6.04 8.62", "Si 3.99 0.50 8.62", "Ni 7.55 4.51 8.59", "Ni 7.55 10.06 8.59", "Ni 4.96 9.47 8.58", "Ni 4.96 3.93 8.58", "Si 6.70 8.00 8.54", "Si 6.70 2.45 8.54", "Si 9.25 5.92 8.50", "Si 9.25 0.38 8.50", "Ni 2.43 4.49 8.47", "Ni 2.43 10.04 8.47", "Ni 5.11 7.27 7.06", "Ni 5.11 1.73 7.06", "Si 8.61 3.22 7.05", "Si 8.62 8.77 7.05", "Si 5.97 5.13 7.05", "Si 5.97 10.67 7.05", "Si 3.41 8.73 7.02", "Si 3.41 3.18 7.02", "Ni 7.68 6.62 7.01", "Ni 7.68 1.07 7.01", "Si 0.89 5.09 7.00", "Si 0.89 10.64 7.00", "Ni 2.61 6.58 6.86", "Ni 2.61 1.04 6.86", "Ni 0.05 7.22 6.80", "Ni 0.05 1.68 6.80", "Ni 7.57 10.04 5.39", "Ni 7.57 4.49 5.39", "Ni 5.03 3.83 5.37", "Ni 5.03 9.37 5.37", "Ni 10.12 3.82 5.33", "Ni 10.12 9.36 5.33", "Si 6.70 7.87 5.33", "Si 6.70 2.32 5.33", "Ni 2.50 10.04 5.33", "Ni 2.50 4.50 5.33", "Si 4.20 6.01 5.32", "Si 4.20 0.46 5.32", "Si 1.66 7.90 5.30", "Si 1.66 2.35 5.30", "Si 9.24 5.97 5.27", "Si 9.24 0.42 5.27"]}, "run_times": ["r²SCAN+rVV10 relaxation of the starting surface in our DFT code, with other functionals' single points (80 atoms): 3,146 s on 16 vCPUs (Intel Xeon).", "r²SCAN+rVV10 relaxations of a gas in our DFT code, with other functionals' single points, 7 runs (1 to 5 atoms): 29 to 1,291 s each on 8 vCPUs (AMD EPYC).", "relaxations with the treatment undone, on the learned potential PET-MAD-S (1.6): 28 s on 32 vCPUs (AMD EPYC 9755).", "r²SCAN+rVV10 relaxations of the surfaces that products leave behind, in our DFT code, with other functionals' single points, 2 runs (79 to 91 atoms): 815 to 2,278 s each on 32 vCPUs (AMD EPYC, Intel Xeon).", "basin hopping on the learned potentials PET-MAD-XS and PET-MAD-S (1.6), 2 runs (92 atoms): 1,554 to 1,687 s each on 16 vCPUs (AMD EPYC).", "random changes to structures, with no calculation: 5 s on 4 vCPUs (Intel Xeon).", "relaxations with a learned potential, and not DFT, 2 runs (92 atoms): 1 to 25 s each on one shared H100.", "r²SCAN+rVV10 relaxations of a coverage's candidates in our DFT code, with other functionals' single points, 2 runs (92 atoms): 5,046 to 6,248 s each on 32 vCPUs (Intel Xeon)."]}